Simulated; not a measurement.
{"formula": "RbCuPuTe2Se", "space_group": "P2_1/m", "property": "Bader charges", "method": {"name": "r²SCAN+rVV10, with Bader's analysis of the density", "program": "our DFT code", "known_error": "In our tests on over 100 crystals, our DFT code's and VASP's mean charges of an element differed by 0.01 e in the median, and by about 0.3 e at most, in perchlorates, where our DFT code's match a calculation with all the electrons."}, "notes": ["Sites are numbered by element in the order of the structure's list, and are given only where an element's atoms differ by 0.05 e or more.", "A Bader charge is not an oxidation state: in a salt it's usually smaller, and in an alloy it also counts how the atoms share the space.", "Our own script averages the atoms' charges, and gives any maximum of the density on a bond between two like atoms of a non-metal or metalloid to those atoms.", "Electrons between the atoms, as in an electride, count as an atom's unless the density has a maximum there.", "The values leave out spin–orbit coupling.", "The remaining notes are on the crystal's structure and ground state.", "A partly filled 5f shell has several states in r²SCAN, and a calculation can end in one that is up to 0.1 eV per atom above the lowest, with another gap and another ranking of the magnetic orders. In our tests, r²SCAN's volumes for metals with moments on plutonium ran from 6% too small to 10% too large.", "The ground state's moments on plutonium are the spins alone, without the orbital moments that spin–orbit coupling brings. The real moments on plutonium, and their order, may be quite different, and in many such metals they vanish.", "DFT can miss strong correlation in the 5f bands of plutonium, so the real states at the Fermi level may be quite different.", "r²SCAN+rVV10 can give a metal moments that are too large, or that the real one lacks, and can choose the wrong order."], "caution": "The crystal's structure or ground state is in some doubt; see the notes after the results.", "values": {"mean_charges_e": {"Rb": 0.8, "Cu": 0.21, "Pu": 1.69, "Te": -0.79, "Se": -1.13}, "charges_of_unlike_sites_e": {"Te1": -0.92, "Te2": -0.65}, "mean_basin_volumes_Å3": {"Rb": 28.7, "Cu": 15.5, "Pu": 21.2, "Te": 42.9, "Se": 36.9}}, "structure": {"cell": {"a": 9.559, "b": 4.188, "c": 10.24, "beta": 109.43}, "sites": [["Rb", "2e", 0.2673, 0.25, 0.2557], ["Cu", "2e", 0.4253, 0.25, 0.9112], ["Pu", "2e", 0.8265, 0.25, 0.3511], ["Te", "2e", 0.405, 0.25, 0.6469], ["Te", "2e", 0.7119, 0.25, 0.0343], ["Se", "2e", 0.9654, 0.25, 0.6453]], "relaxed_in": "r²SCAN+rVV10", "starting_structure": "a calculated one from the Open Quantum Materials Database"}, "ground_state": {"method": "r²SCAN+rVV10", "program": "our DFT code", "energy_above_hull_meV_per_atom": 27, "magnetic_order": "antiferromagnetic", "kind_of_order_is_decided_in_this_method": false}, "notes_on_the_results": {"notes": ["The basins leave out 3% of the cell, where the density is under 0.001 electrons per bohr³.", "The remaining notes are on the crystal's structure and ground state.", "The magnetic order is undecided, since the lowest states are too close to rank with confidence."]}, "run_times": {"this_property": ["Our DFT code, r²SCAN+rVV10 single point with Bader charges (24 atoms, 144 k-points, spin-polarised): 8.0 min on 16 vCPUs (Intel Xeon)."]}}